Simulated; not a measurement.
{"formula": "TiGe2O6", "space_group": "C2/c", "property": "surface energy and band edges", "of": {"face": "(1 1 -1)", "termination": "O, with Ge at 0.41 Å beneath it as cut"}, "method": {"name": "r²SCAN on a slab, with HSE06 for the band edges that are marked so", "program": "dft", "known_error": "In our tests on ten faces, ionisation energies were on average 0.4 eV off in HSE06 and 0.8 in r²SCAN, and up to 1.1 and 1.7 too low (MgO), and seven faces' affinities 0.3 and 0.4 eV off on average, and up to 0.9 and 1.2; the surface energy is untested."}, "notes": ["The cut parts groups that share a corner in the crystal, and leaves the bridging O on only one of them. Such a face may bond again in a way that wasn't found, and lie much lower.", "The band edges are the crystal's own, and leave out the face's states in the gap.", "The cut breaks 4.0 Ge–O (1.73 Å) and 4.0 Ti–O (2.10 Å) bonds per nm², for the two new faces together.", "The slab is bare and stoichiometric. A learned potential (PET-OMat) chose its cut and starting positions, from which r²SCAN relaxed it, with its middle held. A reconstruction may have been missed.", "The remaining notes are on the crystal's structure and ground state.", "In a wide-gap oxide of Ti, V, Nb, Ta, Mo or W, the gap in r²SCAN is typically 0 to 15% below the measured edge of absorption, by our tests."], "caution": "Some of these results are doubtful; see the notes after them.", "structure": {"cell": {"a": 9.968, "b": 8.89, "c": 5.554, "beta": 109.84}, "sites": [["Ti", "4e", 0, 0.1019, 0.25], ["Ge", "8f", 0.2049, 0.4139, 0.2571], ["O", "8f", 0.1075, 0.0681, 0.6252], ["O", "8f", 0.1346, 0.4768, 0.9442], ["O", "8f", 0.1418, 0.23, 0.2448]], "relaxed_in": "r²SCAN", "starting_structure": "a calculated one from the Alexandria database", "slab": {"atoms": 90, "thickness_A": 23.1, "surface_cell": {"a": 6.68, "b": 7.53, "gamma": 94.9}}}, "values": {"surface_energy_J_per_m2": 0.88, "ionisation_energy_eV": 8.55, "electron_affinity_eV": 4.74, "ionisation_energy_hse06_eV": 9.41, "electron_affinity_hse06_eV": 4.29, "gap_at_face_eV": 3.45, "filled_surface_states_above_valence_top_eV": 0.36, "tensile_surface_stress_averaged_over_directions_N_per_m": 0.1, "outer_atoms_move_out_from_slab_middle_A": {"O": -0.12}}, "ground_state": {"method": "r²SCAN", "program": "dft", "energy_above_hull_meV_per_atom": 51, "magnetic_order": "none"}, "notes_on_the_results": {"notes": ["Relaxing forms new Ge–O bonds of 1.82 Å in place of severed ones.", "It moves O atoms by up to 1.3 Å, so the values are of a face that has rearranged, and may no longer end as it was cut."]}, "run_times": {"this_property": ["The learned potential PET-OMat, first guess at the structure, which DFT may not use (18 atoms): 7 s on 4 vCPUs (Intel Xeon).", "The learned potential PET-OMat, screening and relaxations of candidate slabs, 4 runs: from 3.3 min (at most 128 atoms, 1 face) to 10 min (at most 128 atoms, 13 faces) on 16 vCPUs (AMD EPYC), summing to 23 min.", "r²SCAN relaxation in a fixed cell, 8 runs (cell with vacuum): from 12 s (54 atoms, 9 k-points, 6 steps) to 61 s (90 atoms, 9 k-points, 8 steps) on 16 vCPUs, summing to 3.7 min.", "r²SCAN single point, 12 runs (cell with vacuum): from 8 s (36 atoms, 12 k-points) to 30 s (90 atoms, 12 k-points) on 16 vCPUs, summing to 3.3 min.", "r²SCAN single point, 4 runs: from 10 s (18 atoms, 48 k-points) to 14 s (18 atoms, 72 k-points) on 4 vCPUs, summing to 45 s.", "r²SCAN single point with band energies, 4 runs (cell with vacuum): from 47 s (54 atoms, 12 k-points, bands at 29 k-points) to 88 s (90 atoms, 12 k-points, bands at 22 k-points) on 16 vCPUs, summing to 4.4 min.", "r²SCAN single point with band energies, 2 runs (18 atoms, bands at 1 k-point): 5 s (30 k-points) and 5 s (36 k-points) on 4 vCPUs (AMD EPYC).", "HSE06 single point with band energies (18 atoms, 30 k-points, bands at 3 k-points): 22 s on 16 vCPUs (Intel Xeon).", "HSE06 single point, 4 runs (cell with vacuum): from 30 s (54 atoms, 4 k-points) to 51 s (54 atoms, 6 k-points) on 16 vCPUs, summing to 2.7 min.", "Together these used 10 vCPU-hours.", "These runs were for 4 cuts of its faces together."]}}